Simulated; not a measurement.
{"subject": "A step of wet etching: the Si–H bond of Si(SiH₃)₃–H, attacked in water by H₂SO₅, as an oxidant, with 3 further water molecules", "context": "The cluster is a free molecule that stands for one site of silicon, with no lattice to hold it. The etchant is met in sulfuric acid with H₂O₂. Clusters and etchants are crossed systematically, so this needn't be a workable etch, and one step's rate isn't a film's etch rate.", "cluster_smiles": "[SiH3][Si:1]([SiH3])([SiH3])[H:2]", "etchant_smiles": "[OH:3][O:4]S(O)(=O)=O", "numbered_atoms": "1 is the centre, 2 leaves it, and 3 or an atom like it attacks, and parts from 4. Protons on N, O, S and halogens are free to move, so the names are of the starting forms.", "total_charge": 0, "method": {"search": "A learned potential (OrbMol-v2), with a correction for the solvent that we fitted to DFT, searched at random for the complexes, intermediates and saddles, with protons passing directly or by way of the other molecules. It kept only paths on which the named etchant breaks the named bond, though a water may bind the centre too, and which leave the cluster's other bonds whole. So an attack by another of the molecules, on another bond or on a capping group may be faster. Most of that search ran on a quicker network that we taught to copy the potential, which then refined the lowest. A further search sought only a 1,2-shift, in which the oxidant's O binds one end of the bond, and the other end moves on to it as the oxidant splits. All structures are closed shells, so no path by way of radicals, or of the solid's own electrons and holes, was searched.", "structures_and_vibrations": "B3LYP-D4 in PySCF, in a C-PCM continuum of water with SMD's radii (but at least 2 Å for metals), then converged the lowest candidates, followed each saddle downhill to both its ends by relaxations in short steps, and gave the vibrations, by differences of its forces. Its basis is def2-SVP on H to F, and def2-TZVP on heavier atoms without the main groups' f functions, with diffuse functions on N, chalcogens and halogens. Every structure, vibration and energy here is from DFT or beyond. ", "energies": "Final energies are single points by PySCF, in the def2-TZVPD basis with density fitting, in SMD's continuum of water at 25 °C, with SMD18's radii for Br and I and at least 2 Å for each metal. Elements past Kr have def2's scalar-relativistic core potentials, and there is no other relativity, no spin–orbit coupling and no counterpoise correction. The second continuum is C-PCM, with 1.2 times the van der Waals radii (1.32 Å for H, and at least 2.4 Å for metals) and no surface tensions. The values in a vacuum are on the same structures. There most ions with two or more negative charges don't bind their last electrons, which only the basis holds in. CCSD(T) is a composite estimate of its basis limit in a vacuum, with ωB97M-V's solvation energy added: Hartree–Fock in quadruple zeta, MP2's correlation extrapolated from triple and quadruple zeta (both by PySCF), and Psi4's DLPNO-CCSD(T) less its local MP2 in triple zeta, with its normal cut-offs, but for a tight one on pairs and looser ones on triples. The bases are jun-cc-pV(n+d)Z for H, B to F and Al to Cl, cc-pwCVnZ for the d block, and aug-cc-pwCVnZ less its highest diffuse shell for the heavier p block, with core potentials from Cu on. The d block's outer cores and the heavier p block's d shells are correlated, and other cores are frozen. On 14 small reactions of ours, the local approximation was 0.014 eV (0.6% of their mean size) from canonical CCSD(T) on average, and at most 0.04 eV (3%), and bound every complex a little too weakly.", "charges_and_bond_orders": "Charges, Wiberg's bond orders (both in intrinsic atomic orbitals) and frontier levels are ωB97M-V's in SMD. Atoms are numbered by their lines in that point's own structure, and angles are in degrees.", "free_energies": "A free energy adds to each method's energy the zero-point and thermal terms of a rigid rotor and harmonic oscillator, with Grimme's free-rotor entropy for soft modes, at 1 mol/L. Each state is the lowest arrangement that was found for it, with no symmetry number or entropy of conformers, so values are for one bond. Changes of conformer and of hydrogen bonds, the moves of protons away from an intermediate's centre or within the reactants' and products' complexes, and a metal's uptake of water are all taken to be fast.", "barriers_and_rates": "The barrier is the largest rise in free energy along the path, from the separate reactants, their complex, or any intermediate that is reached before that rise's top. B3LYP-D4, with estimated thermal terms, judges which minima off the path are so reached. But where such a minimum seemed deep enough to raise the barrier, and its way in lay within about 30 kJ/mol of that top, ωB97M-V at 25 °C settles it for all methods. Every method's barrier is along the path that is lowest by ωB97M-V, which needn't be its own lowest. Rates are Eyring's, with no tunnelling or recrossing. The continuum is that of pure water at 25 °C at every temperature, which is a rough stand-in for a hot or concentrated bath, and its own entropy is counted in the energy. Bringing molecules together costs a gas's entropy here, so a barrier from the separate reactants probably grows too fast with temperature, by roughly 15 kJ/mol in 100 K, and these rates give no reliable activation energy."}, "known_errors": "These calculations missed their check against measurements, in every method. On 31 measured rates of molecules in water, ωB97M-V's barriers are 13 kJ/mol (17%) off on average, which is over a hundredfold in rate. It orders 49 of 53 clearly different pairs of molecules' rates rightly, but its differences are about as far off as the measured ones are large. Against 19 etch rates of Si, Ge and their compounds, each taken as one site's barrier, it's 27 kJ/mol (30%) off, and orders only 16 of 21 clear pairs rightly, so it doesn't predict selectivities. Its 22 activation energies are 30 kJ/mol (51%) too low on average. No molecule tested an oxidation, fluoride's attack on Si, or any bond of Si or Ge but Si–O, and nothing tested HfO₂, ZrO₂, a low-k film or any III–V compound but AlN. For Si–Si and Si–H bonds, ωB97M-V's barriers are 4 kJ/mol (5%) off on average against five etch rates of silicon, in baths with no oxidant. In our oxidations by peroxides, ωB97M-V is on average 14 kJ/mol (about 12% of the barrier) above CCSD(T) at 100 highest saddles whose O–O is over 1.7 Å, by up to 49, but on average level with it at 292 shorter ones. So a barrier with a long O–O is probably too high, and its choice between two mechanisms with unlike O–O lengths is unreliable. The products' complex is the lowest oxidised form that was found, which may lie further steps beyond the last saddle. In our own tests, three new searches in place of the one, with an earlier and less thorough way of following them up, moved 102 barriers by 4 kJ/mol (6%) on average, 13 of them by over 10, and by at most 26. Converging and vibrating the structures again in a triple-zeta basis on every atom moved 21 smaller cases' barriers by 1.2 kJ/mol (1.4%) on average, and by at most 4. The forces leave out the grid's response. Adding it, on a finer grid, moved 34 structures' free energies by 0.3 kJ/mol on average (0.4% of a typical barrier), and by at most 3.", "separate_reactants": {"about": "The zero of every level is the cluster alone at 1 mol/L, and the etchant together with its waters at 1 mol/L, each in the continuum. That leaves out the coming together of HSO₅⁻ and H₃O⁺ from a dilute bath, whose free energy is +20 kJ/mol by ωB97M-V at 1 mol/L, from three waters round each.", "cluster": {"centre": "Si2", "centre's_charge": -0.0, "centre's_neighbours": [{"atoms": "Si2–H8", "group": "H, which leaves", "length_ang": 1.491, "bond_order": 0.96, "charge": -0.09}, {"atoms": "Si2–Si1", "group": "SiH₃", "length_ang": 2.346, "bond_order": 1.0, "charge": 0.41, "angle_from_the_leaving_atom": 109}, {"atoms": "Si2–Si3", "group": "SiH₃", "length_ang": 2.346, "bond_order": 1.0, "charge": 0.41, "angle_from_the_leaving_atom": 109}, {"atoms": "Si2–Si4", "group": "SiH₃", "length_ang": 2.346, "bond_order": 1.0, "charge": 0.41, "angle_from_the_leaving_atom": 109}], "highest_filled_eV": -9.767, "lowest_empty_eV": 1.078}, "etchant_with_its_waters": {"molecules": "HSO₅⁻ + H₃O⁺ + 2 H₂O", "highest_filled_eV": -10.793}}, "mechanism": "oxidation in one step", "lowest_path_found": [{"point": "the reactants' complex", "molecules": "HSO₅⁻ + Si₄H₁₀ + H₃O⁺ + 2 H₂O", "free_energy_at_25_C_kJ_per_mol": {"ωB97M-V": 36.9, "PBE0-D3(BJ)": 39.0, "r²SCAN-D4": 40.5, "LC-ωPBE-D3(BJ)": 36.0, "ωB97M-V in C-PCM": 40.7}, "energy_without_thermal_terms_by_ωB97M-V_kJ_per_mol": -18.8, "centre": "Si2", "centre's_charge": -0.0, "centre's_neighbours": [{"atoms": "Si2–H5", "group": "H, which leaves", "length_ang": 1.494, "bond_order": 0.95, "charge": -0.1}, {"atoms": "Si2–Si1", "group": "SiH₃", "length_ang": 2.348, "bond_order": 1.0, "charge": 0.41, "angle_from_the_leaving_atom": 107}, {"atoms": "Si2–Si3", "group": "SiH₃", "length_ang": 2.353, "bond_order": 0.99, "charge": 0.42, "angle_from_the_leaving_atom": 107}, {"atoms": "Si2–Si4", "group": "SiH₃", "length_ang": 2.349, "bond_order": 1.0, "charge": 0.42, "angle_from_the_leaving_atom": 107}]}, {"point": "saddle 1", "what": "Between the two ends of its descents, Si2–O6 forms, H5–O6 forms, Si2–H5 breaks, O6–O7 breaks and H26 moves from O12 to O9.", "unstable_mode_per_cm": "788i", "that_mode_mostly_changes": ["H5–O6", "Si2–H5"], "free_energy_at_25_C_kJ_per_mol": {"ωB97M-V": 139.4, "PBE0-D3(BJ)": 108.4, "r²SCAN-D4": 75.8, "LC-ωPBE-D3(BJ)": 157.3, "ωB97M-V in C-PCM": 148.9}, "energy_without_thermal_terms_by_ωB97M-V_kJ_per_mol": 95.7, "centre": "Si2", "centre's_charge": 0.04, "centre's_neighbours": [{"atoms": "Si2–H5", "group": "H, which leaves", "length_ang": 1.588, "bond_order": 0.65, "charge": 0.01}, {"atoms": "Si2–Si1", "group": "SiH₃", "length_ang": 2.346, "bond_order": 0.99, "charge": 0.43, "angle_from_the_leaving_atom": 105}, {"atoms": "Si2–Si3", "group": "SiH₃", "length_ang": 2.348, "bond_order": 0.99, "charge": 0.44, "angle_from_the_leaving_atom": 102}, {"atoms": "Si2–Si4", "group": "SiH₃", "length_ang": 2.349, "bond_order": 0.99, "charge": 0.43, "angle_from_the_leaving_atom": 107}, {"atoms": "Si2–O6", "group": "OH(O)", "length_ang": 2.94, "bond_order": 0.11, "charge": -0.41, "hydrogen_bonds_accepted": 0, "angle_from_the_leaving_atom": 8}], "other_changing_bonds": [{"atoms": "H5–O6", "length_ang": 1.387, "bond_order": 0.28}, {"atoms": "O6–O7", "length_ang": 1.754, "bond_order": 0.62}, {"atoms": "O9–H26", "length_ang": 1.547, "bond_order": 0.18}, {"atoms": "O12–H26", "length_ang": 1.024, "bond_order": 0.65}]}, {"point": "the products' complex", "molecules": "Si₄H₉SO₄⁻ + H₃O⁺ + 3 H₂O", "free_energy_at_25_C_kJ_per_mol": {"ωB97M-V": -393.5, "PBE0-D3(BJ)": -391.1, "r²SCAN-D4": -383.0, "LC-ωPBE-D3(BJ)": -402.2, "ωB97M-V in C-PCM": -391.6}, "energy_without_thermal_terms_by_ωB97M-V_kJ_per_mol": -454.7, "centre": "Si2", "centre's_charge": 0.41, "centre's_neighbours": [{"atoms": "Si2–H5", "group": "H(O), which leaves", "length_ang": 3.111, "bond_order": 0, "charge": 0.39}, {"atoms": "Si2–Si1", "group": "SiH₃", "length_ang": 2.351, "bond_order": 0.97, "charge": 0.4}, {"atoms": "Si2–Si3", "group": "SiH₃", "length_ang": 2.352, "bond_order": 0.97, "charge": 0.39}, {"atoms": "Si2–Si4", "group": "SiH₃", "length_ang": 2.348, "bond_order": 0.97, "charge": 0.4}, {"atoms": "Si2–O7", "group": "O(S)", "length_ang": 1.727, "bond_order": 0.65, "charge": -0.92, "hydrogen_bonds_accepted": 0}]}], "barrier": {"at_25_C_kJ_per_mol": {"ωB97M-V": 139.4, "PBE0-D3(BJ)": 108.4, "r²SCAN-D4": 75.8, "LC-ωPBE-D3(BJ)": 157.3, "ωB97M-V in C-PCM": 148.9}, "range_over_the_methods_kJ_per_mol": 81.5, "that_range_as_percent_of_ωB97M-V's_barrier": 58, "by_ωB97M-V_it_runs": "from the separate reactants to saddle 1", "its_parts_by_ωB97M-V_kJ_per_mol": {"energy_in_a_vacuum": 95.5, "the_continuum": 0.2, "zero_point_energy": -5.4, "thermal_enthalpy": 3.4, "minus_T_times_entropy": 45.7}, "the_same_rise_by_the_structures'_B3LYP-D4_kJ_per_mol": 99.7}, "rates": [{"celsius": 25, "barrier_by_ωB97M-V_kJ_per_mol": 139.4, "log10_of_the_rate_per_second_with_1_mol_per_L_of_etchant_with_its_parts_together": {"ωB97M-V": -11.6, "PBE0-D3(BJ)": -6.2, "r²SCAN-D4": -0.5, "LC-ωPBE-D3(BJ)": -14.8, "ωB97M-V in C-PCM": -13.3}}, {"celsius": 80, "barrier_by_ωB97M-V_kJ_per_mol": 148.7, "log10_of_the_rate_per_second_with_1_mol_per_L_of_etchant_with_its_parts_together": {"ωB97M-V": -9.1, "PBE0-D3(BJ)": -4.5, "r²SCAN-D4": 0.3, "LC-ωPBE-D3(BJ)": -11.8, "ωB97M-V in C-PCM": -10.5}}, {"celsius": 130, "barrier_by_ωB97M-V_kJ_per_mol": 157.0, "log10_of_the_rate_per_second_with_1_mol_per_L_of_etchant_with_its_parts_together": {"ωB97M-V": -7.4, "PBE0-D3(BJ)": -3.4, "r²SCAN-D4": 0.8, "LC-ωPBE-D3(BJ)": -9.7, "ωB97M-V in C-PCM": -8.6}}], "net_reaction": {"about": "That bond's reaction with the neutral reagent, between separate molecules in the continuum with no explicit water, each at 1 mol/L but for water, which is pure. The path's own products may differ from these, as by taking up water. Against eight measured equilibria, ωB97M-V's net reactions are 28 kJ/mol (109%) too favourable for the four in which HF replaces a borate's OH, and 6 (47%) off on average for the rest.", "smiles": "O=S(=O)(O)OO + [SiH3][SiH]([SiH3])[SiH3] >> O=S(=O)(O)O + O[Si]([SiH3])([SiH3])[SiH3]", "free_energy_at_25_C_kJ_per_mol": {"ωB97M-V": -414.0, "PBE0-D3(BJ)": -407.8, "r²SCAN-D4": -402.3, "LC-ωPBE-D3(BJ)": -418.0, "CCSD(T)": -421.6, "ωB97M-V in C-PCM": -410.4}, "energy_without_thermal_terms_by_ωB97M-V_kJ_per_mol": -419.5}, "other_saddles_or_held_points": {"about": "These are the structures' own B3LYP-D4 energies, with no thermal terms, above the reactants' complex. None is on the paths above.", "list": [{"between": ["the reactants' complex", "the products' complex"], "is_a_saddle": true, "energy_kJ_per_mol": 113.7, "changing_bonds_ang": ["Si–H 1.55", "Si–O 1.90", "H–O 1.81", "O–O 1.67", "O–H 1.49", "O–H 1.47", "O–H 1.05", "O–H 1.04"]}]}, "starts_in_the_search": 11839, "doubts": ["Some of these results are doubtful; see the notes after them."], "series": ["Si–H, with H or SiH₃ on the centre, in which what changes is the number of SiH₃ groups on the centre", "Si–H, with OH or SiH₃ on the centre, in which what changes is the number of SiH₃ groups on the centre", "Si–H, with F or SiH₃ on the centre, in which what changes is the number of SiH₃ groups on the centre", "Si–H, with SiH₃ or GeH₃ on the centre, in which what changes is the number of GeH₃ groups on the centre", "M–H with three M′H₃ groups, in which what changes is the elements M and M′", "Si–H, with SiH₃ or OSiH₃ on the centre, in which what changes is the number of OSiH₃ groups on the centre", "Si(SiH₃)₃–H with each etchant"], "structures_ang": {"the separate cluster": ["Si -0.854 -2.035 -0.219", "Si -0.554 0.232 0.304", "Si -0.176 1.452 -1.663", "Si 1.281 0.477 1.745", "H 0.366 -2.557 -0.890", "H -1.093 -2.835 1.012", "H -2.010 -2.222 -1.136", "H -1.780 0.748 0.977", "H 1.048 0.942 -2.337", "H 0.017 2.896 -1.365", "H -1.322 1.314 -2.602", "H 1.491 1.907 2.096", "H 1.077 -0.292 3.001", "H 2.510 -0.028 1.078"], "the reactants' complex": ["Si 2.070 2.155 -0.044", "Si 1.255 1.643 2.097", "Si -1.095 1.719 2.212", "Si 2.197 -0.386 2.812", "H 1.771 2.704 3.014", "O -0.537 -2.767 -1.768", "O -0.174 -2.964 -0.393", "S -0.985 -1.890 0.592", "O -0.390 -0.584 0.301", "O -0.641 -2.429 1.882", "O -2.384 -1.972 0.209", "O -0.966 0.630 -1.945", "O 0.908 -0.811 -3.046", "O -3.177 -0.590 -2.162", "H 2.018 0.967 -0.933", "H 1.281 3.245 -0.678", "H 3.487 2.602 0.043", "H -1.710 1.967 0.884", "H -1.486 2.851 3.099", "H -1.671 0.482 2.795", "H 2.303 -1.361 1.698", "H 1.411 -0.997 3.916", "H 3.571 -0.125 3.321", "H 0.133 -2.120 -2.111", "H -0.755 0.289 -1.020", "H -0.277 0.163 -2.521", "H -3.077 -1.130 -1.347", "H -1.894 0.209 -2.149", "H 1.778 -0.504 -2.739", "H -3.962 -0.038 -2.014", "H 1.000 -0.961 -4.001"], "saddle 1": ["Si 2.504 1.580 1.985", "Si 0.374 0.616 1.789", "Si -1.340 1.824 2.844", "Si 0.376 -1.680 2.284", "H -0.002 0.772 0.253", "O 0.062 1.079 -1.097", "O -0.047 1.493 -2.799", "S -1.240 0.699 -3.460", "O -0.777 -0.689 -3.684", "O -2.380 0.738 -2.545", "O -1.447 1.409 -4.713", "O -0.314 -2.174 -1.646", "O -2.212 -1.063 -0.356", "O 1.961 -0.897 -1.284", "H 2.919 1.581 3.411", "H 3.481 0.787 1.195", "H 2.481 2.976 1.480", "H -2.655 1.221 2.511", "H -1.135 1.774 4.315", "H -1.315 3.239 2.393", "H -1.003 -2.227 2.290", "H 1.198 -2.411 1.287", "H 0.978 -1.858 3.631", "H 0.841 0.469 -1.231", "H -2.400 -0.383 -1.043", "H -0.510 -1.663 -2.512", "H -1.042 -1.819 -1.003", "H -3.013 -1.608 -0.303", "H 0.579 -1.810 -1.360", "H 2.500 -0.958 -2.090", "H 2.578 -1.020 -0.544"], "the products' complex": ["Si -3.662 1.011 0.651", "Si -1.729 0.347 -0.512", "Si -2.097 -1.639 -1.718", "Si -0.930 2.020 -1.952", "H 0.830 1.498 0.832", "O 1.592 2.085 0.655", "O -0.458 0.145 0.640", "S -0.249 -1.168 1.554", "O -1.565 -1.505 2.063", "O 0.696 -0.726 2.570", "O 0.301 -2.171 0.643", "O 3.423 -0.974 2.244", "O 3.345 0.307 0.026", "O 1.982 -1.327 -1.397", "H -4.540 1.776 -0.273", "H -4.419 -0.155 1.172", "H -3.270 1.888 1.785", "H -3.169 -1.327 -2.701", "H -2.560 -2.741 -0.841", "H -0.881 -2.062 -2.457", "H -0.813 3.327 -1.257", "H -1.899 2.151 -3.071", "H 0.396 1.626 -2.493", "H 1.773 2.537 1.494", "H 2.455 -0.986 2.428", "H 3.682 -1.904 2.152", "H 3.460 -0.226 0.899", "H 2.822 -0.318 -0.605", "H 2.702 1.068 0.263", "H 1.347 -1.675 -0.729", "H 1.435 -0.881 -2.064"]}, "notes_on_the_results": {"doubts": ["The structures' own method gives a barrier 40 kJ/mol lower, so ωB97M-V's own saddle may lie elsewhere."]}, "run_times": ["search by a learned potential (OrbMol-v2) plus a model of solvation, 2 runs (31 atoms): 470 to 760 s each on 32 vCPUs (AMD EPYC).", "convergence of saddles, with the descents to their ends, by B3LYP-D4 in C-PCM water, in PySCF, 2 runs (31 atoms): 1,372 to 1,466 s each on 16 vCPUs (AMD EPYC).", "relaxation of the lowest candidates by B3LYP-D4 in C-PCM water, in PySCF, 3 runs (31 atoms): 131 to 646 s each on 16 vCPUs (AMD EPYC).", "vibrations by B3LYP-D4 in C-PCM water, in PySCF, 3 runs (31 atoms): 1,072 to 1,459 s each on 32 vCPUs (AMD EPYC, Intel Xeon).", "def2-TZVPD single points in PySCF, in four functionals in SMD water, and in ωB97M-V also in C-PCM and a vacuum, 4 runs (31 atoms): 685 to 1,399 s each on 8 vCPUs (AMD EPYC).", "search by a learned potential (OrbMol-v2) plus a model of solvation, 5 runs (14 to 17 atoms): 21 to 750 s each on 16 vCPUs (AMD EPYC, Intel Xeon).", "relaxation of the lowest candidates by B3LYP-D4 in C-PCM water, in PySCF, 4 runs (7 to 15 atoms): 34 to 68 s each on 4 vCPUs (AMD EPYC).", "vibrations by B3LYP-D4 in C-PCM water, in PySCF, 4 runs (14 to 17 atoms): 98 to 281 s each on 16 vCPUs (AMD EPYC).", "relaxation of the lowest candidates by B3LYP-D4 in C-PCM water, in PySCF, 2 runs (17 atoms): 199 to 1,300 s each on 8 vCPUs (AMD EPYC).", "def2-TZVPD single points in PySCF, in four functionals in SMD water, and in ωB97M-V also in C-PCM and a vacuum, 6 runs (7 to 17 atoms): 83 to 347 s each on 4 vCPUs (AMD EPYC).", "search by a learned potential (OrbMol-v2) plus a model of solvation, 2 runs (7 to 8 atoms): 141 to 193 s each on 4 vCPUs (AMD EPYC).", "vibrations by B3LYP-D4 in C-PCM water, in PySCF, 2 runs (7 to 8 atoms): 86 to 151 s each on 4 vCPUs (AMD EPYC)."]}